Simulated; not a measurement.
{"formula": "MgCoBO4", "space_group": "Pnma", "property": "point defect", "of": {"defect": "Mg on Co's site"}, "method": {"name": "HSE06 supercell at one k-point, with the atoms held where r²SCAN left them after a search in PBEsol, and corrected for its size", "program": "VASP 6.6.1, with our DFT code for the band gap and the permittivities, and pydefect 0.10.1 for the correction", "known_error": "This sort of defect wasn't checked systematically, but donors' levels deeper than 0.1 eV were 0.3 eV from measured ones on average, and anion vacancies' 0.5 eV; it binds localised holes less deeply than our study in r²SCAN, by up to 2 eV in the widest gaps."}, "notes": ["Charges from +1 to −1 were calculated, in a supercell of 112 atoms whose images lie 10.3 Å apart. There, at one mean-value k-point, away from Γ, VASP relaxed eight defect structures with PBEsol, and then, with r²SCAN, the best at each charge that the defect held. A relaxation stops, often at its first step in the second functional, once it is predicted to gain under 4 meV more in the first or 8 meV in the second, and that gain is counted. One that runs out of steps may have up to 50 meV left. The size correction (after Kumagai and Oba) uses a static permittivity of 6.6 to 9.0 by axis.", "The host's Co may turn high-spin beside a defect, which wasn't sought, so lower states may have been missed.", "The remaining notes are on the crystal's structure and ground state.", "The gap in r²SCAN is typically 20 to 30% too narrow, by our tests."], "caution": "Some of these results are doubtful; see the notes after them.", "values": {"stable_charges": null, "transition_levels": null}, "structure": {"cell": {"a": 9.837, "b": 5.682, "c": 4.319}, "sites": [["Mg", "4c", 0.2264, 0.25, 0.4898], ["Co", "4a", 0, 0, 0], ["B", "4c", 0.414, 0.25, 0.9151], ["O", "4c", 0.0532, 0.25, 0.7426], ["O", "4c", 0.4173, 0.25, 0.2526], ["O", "8d", 0.1501, 0.5398, 0.2782]], "relaxed_in": "r²SCAN", "starting_structure": "a guess, made by putting other elements into another crystal's structure, and relaxing or resizing it with learned potentials"}, "ground_state": {"method": "r²SCAN", "program": "our DFT code", "energy_above_hull_meV_per_atom": 0, "magnetic_order": "none"}, "notes_on_the_results": {"notes": ["VASP then ran HSE06 on three of the defect's structures and on the perfect cell, with the atoms held. Those are the states that were stable in r²SCAN or might become so, and the hybrid hasn't tested any other charge. The valence-band top is the perfect cell's highest level, moved by r²SCAN's step from its k-point to the true top, and the gap of 4.4 eV is HSE06's by our DFT code.", "Its levels in HSE06 aren't settled, since not every run finished soundly.", "Counting from the valence-band top, the study from r²SCAN's energies, in the same gap, has (0/−1) at 1.16 eV. That study's energy at a charge of 0 isn't plain r²SCAN's, whose self-interaction tends to spread a carrier. The trapped hole's energy is taken from its orbital, as calculated in the same structure without that carrier. Not all of that study's levels are settled.", "These further numbers aren't settled. By HSE06's own states, at 0 and −1, (0/−1) lies 1.24 eV above the valence-band top."]}, "run_times": {"this_property": ["Our DFT code, r²SCAN single point (28 atoms, 40 k-points): 10 s on 4 vCPUs (Intel Xeon).", "Our DFT code, HSE06 single point with band energies (28 atoms, 48 k-points, bands at 2 k-points): 2.0 min on 16 vCPUs (Intel Xeon).", "Our DFT code, r²SCAN single point with band energies (28 atoms, 105 k-points, bands at 4 k-points): 15 s on 4 vCPUs (Intel Xeon).", "Our DFT code, r²SCAN DFPT Γ-point phonons, permittivity and Born charges with their ground state (28 atoms, 60 k-points, further k-points of its own for the field's response): 1.7 min on 16 vCPUs (Intel Xeon).", "pydefect, finite-size charge corrections, 14 runs: 2 to 5 s each on 4 vCPUs (AMD EPYC), summing to 39 s.", "Its runs, timed or not, include those on the perfect crystal, and the semilocal search for the defect's structures."]}}